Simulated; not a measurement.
{"formula": "EuS", "space_group": "Fm-3m", "property": "sound speeds, the Debye temperature, and rough estimates of the thermal conductivity", "method": {"name": "Christoffel's equation for sound, starting from the crystal as relaxed in PBE+D3", "program": "dft", "run_in": "PBE+D3", "by_quantity": ["Debye temperature, longitudinal speed of sound, transverse speed of sound: PBE+D3, from the elastic constants"], "in_general": "The elastic constants, from strained cells in the ground state's own method, give the speeds and the Debye temperature. Cahill's model gives the conductivity of a glass, and Slack's formula a rough one for the crystal, with no scattering calculated and the anharmonicity guessed from Poisson's ratio. In our test on 51 measured crystals, with r²SCAN's elastic constants, Slack's was typically off by a factor of 2.6, either way. The ground state's own program gives the stresses. Our own scripts fit the elastic constants to them, and apply the published formulas.", "caveats": ["The ground state's runs didn't search the filling of the open d or f shell, so a state of lower energy, perhaps with a gap, may have been missed."]}, "structure": {"cell": {"a": 5.763}, "sites": [["Eu", "4a", 0, 0, 0], ["S", "4b", 0.5, 0.5, 0.5]], "relaxed_in": "PBE+D3", "starting_structure": "a measured one from the Crystallography Open Database"}, "values": {"longitudinal_sound_speed_of_a_polycrystal_in_km/s": 4.23, "shear_sound_speed_of_a_polycrystal_in_km/s": 2.59, "Debye_mean_of_the_sound_speeds_in_km/s": 2.78, "highest_sound_speed_in_any_direction_in_km/s": 4.98, "lowest_sound_speed_in_any_direction_in_km/s": 2.12, "acoustic_impedance_of_a_polycrystal_in_MRayl": 27.0, "Debye_temperature_from_the_elastic_constants_in_K": 288, "least_lattice_thermal_conductivity_at_300_K_by_Cahill's_model_in_W/(m_K)": 0.6, "lattice_thermal_conductivity_at_300_K_by_Slack's_formula_in_W/(m_K)": null}, "notes_on_the_results": {"notes": ["Sound, from the elastic constants by the DFT code's PBE+D3: in a polycrystal 4.23 km/s lengthwise and 2.59 in shear, from a bulk modulus of 57.3 GPa, a shear modulus of 42.8 GPa and a density of 6.39 g/cm³. Its acoustic impedance is 27.0 MRayl.", "The three waves' speeds in km/s are 4.98, 2.12 and 2.12 along a. Over all directions they range from 2.12 to 4.98.", "Debye temperature: 288 K, from a mean speed of 2.78 km/s, which is over the single crystal's directions and weights the slowest waves most.", "Cahill's model gives 0.60 W/(m K) at 300 K for the conductivity that its lattice would have as a glass, which is roughly the least that it could have.", "In PBE+D3 it is a metal, whose electrons carry and scatter heat, so Slack's estimate is left out."]}, "run_times": {"this_calculation": ["PBE+D3 relaxation in a fixed cell for the elastic constants, 2 runs (2 atoms, 20×20×20 k-mesh, spin-polarised, 1 step): 34 to 76 s each on 16 vCPUs (Intel Xeon).", "PBE+D3 relaxation in a fixed cell for the elastic constants (2 atoms, 20×20×20 k-mesh, spin-polarised, 1 step): 10 s on 4 vCPUs (Intel Xeon).", "Together these used 30 vCPU-minutes."]}}